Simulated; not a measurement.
{"formula": "Tl2MnFeCl6", "space_group": "C2/m", "property": "refractive index and optical absorption", "method": {"name": "r²SCAN+U+rVV10 by independent particles, moved to HSE06's gap, without excitons, local fields, phonons or spin–orbit coupling", "program": "dft", "known_error": "We have no test on magnets, and in our tests on 54 other crystals with direct gaps over 1.2 eV, it missed the refractive index measured below the gap by 3% on average."}, "notes": ["In a magnet one shift for all transitions is crude, and those within an ion's own shell, which colour many such crystals, are missing. If p, d or f levels of Tl form a band edge, spin–orbit coupling mixes them, which can brighten a weak or forbidden transition, though not one that parity forbids, and can shrink the spread between polarisations.", "The onsets share the error of HSE06's gap. In our tests on 44 magnetic insulators of 3d metals, HSE06 missed the measured gap, mostly an edge of absorption, by 0.7 eV on average, and was usually too wide.", "Coordinates of k are in the reciprocal axes of the conventional cell.", "The remaining notes are on the crystal's structure and ground state.", "In our tests on five chlorides and bromides, the gap in r²SCAN with a U was up to 1.5 eV too narrow.", "r²SCAN+U+rVV10 can choose the wrong magnetic order, or give one to a crystal that really has none.", "With a U, an order of the d orbitals can distort a crystal far more than it really does."], "structure": {"cell": {"a": 9.741, "b": 10.1, "c": 6.909, "beta": 134.64}, "sites": [["Tl", "4g", 0, 0.2482, 0], ["Mn", "2c", 0, 0, 0.5], ["Fe", "2d", 0, 0.5, 0.5], ["Cl", "4h", 0, 0.2502, 0.5], ["Cl", "4i", 0.2111, 0, 0.0009], ["Cl", "4i", 0.2945, 0, 0.5789]], "relaxed_in": "r²SCAN+U+rVV10 (U = 1.7 eV on Mn and 2.5 eV on Fe)", "starting_structure": "a calculated one from the Alexandria database"}, "values": {"refractive_index_at_long_wavelengths": 2.0, "electronic_permittivity": 3.99, "refractive_index_at_589_nm": 2.05, "refractive_index_at_589_nm_by_polarisation": {"nearly perpendicular to the ab plane": 2.04, "along b": 2.05, "at 10° from a": 2.06}, "birefringence_at_long_wavelengths": 0.019, "birefringence_at_589_nm": 0.023, "abbe_number": 27, "onset_of_direct_absorption_at_1_per_μm_eV": 4.43, "onset_above_band_gap_eV": 0.96, "onset_of_direct_absorption_at_10_per_μm_eV": 4.74, "direct_absorption_at_589_nm_per_μm": 0, "efficiency_of_an_ideal_solar_cell_0.5_μm_thick_by_direct_absorption_percent": 0.0}, "ground_state": {"method": "r²SCAN+U+rVV10", "program": "dft", "energy_above_hull_meV_per_atom": 16, "magnetic_order": "ferrimagnetic"}, "notes_on_the_results": {"notes": ["Every transition is moved up by 0.77 eV, which makes the least direct gap 3.51 eV, as in HSE06. The band gap in HSE06 is 3.47 eV, and without phonons nothing is absorbed between the two.", "The transition across r²SCAN+U+rVV10's least direct gap, at the zone-boundary point k = (1, 0, −0.5), is forbidden or nearly so: its Kane energy 2|p|²/m is under 0.01 eV. The first transition at that point whose mean Kane energy is 1 eV or more lies 1.76 eV higher.", "Direct absorption that is under 1 per μm, but can still matter in a thick piece, begins at the least direct gap of 3.51 eV.", "Some polarisation reaches 1 per μm at 4.33 eV, and at 4.59 eV all of them do, a spread of 0.26 eV. The first polarisation lies nearly perpendicular to the ab plane and the last along a, 83° apart.", "Up to 11 eV, the mean ε₂, smoothed by 0.1 eV, has peaks of 1.2 at 4.9 eV and 8.1 at 6.9 eV.", "The remaining notes are on the crystal's structure and ground state.", "The crystal's relaxation began in space group R-3 with 10 atoms in the primitive cell, and didn't keep that symmetry."]}, "run_times": {"this_property": ["HSE06 single point with band energies (10 atoms, 3×3×3 k-mesh, bands at 8 k-points, spin-polarised): 35 s on 16 vCPUs (AMD EPYC).", "r²SCAN+U+rVV10 single point with independent-particle optics (10 atoms, 210 k-points, 105-point k-mesh for the optics, 105 bands, k·p interpolation between the k-points, spin-polarised): 42 s on 16 vCPUs (AMD EPYC).", "r²SCAN+U+rVV10 single point with independent-particle optics (10 atoms, 210 k-points, 1 k-point for the optics, 31 empty bands, spin-polarised): 2.1 min on 16 vCPUs (Intel Xeon).", "Together these used 55 vCPU-minutes."]}}